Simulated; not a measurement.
{"formula": "TlNb(AsO4)2", "space_group": "P-3m1", "property": "relaxed structure and formation energy", "method": {"name": "r²SCAN", "program": "our DFT code", "known_error": "On oxides and halides in our tests, it missed measured formation enthalpies by 0.07 eV per atom and volumes by 1% on average. Its competing phases and elements may have used any of our builds. Put on one zero, their energies agreed within 0.13 meV per atom in nine of ten, but about one magnetic run in fifty ended in another state."}, "notes": ["The values with spin–orbit coupling rest on a further run, with no atom moved. All the others leave it out. In our tests on six compounds, our DFT code and VASP differed by 0.01 eV per atom on average in the coupling's effect on the formation energy.", "The hull is built from a list of measured and predicted phases of these elements, in the same method. Most of those were relaxed by a learned potential and then loosely by DFT, which in a few left the potential's cell as it was.", "In our tests the cohesive energies of 22 transition metals missed by 0.4 eV per atom on average, and a compound carries its elements' errors in proportion.", "Without spin–orbit coupling, which lowers free atoms of Tl, Pb, Bi and Po, the cohesive energy is too high.", "A label such as O1 counts that element's sites, in the structure's order.", "Our list of phases has no other structure of this formula, so none was compared.", "In a wide-gap oxide of Ti, V, Nb, Ta, Mo or W, the gap in r²SCAN is typically 0 to 15% below the measured edge of absorption, by our tests."], "values": {"formation_energy_eV_per_atom": -1.715, "energy_above_hull_meV_per_atom": 38, "cohesive_energy_eV_per_atom": 4.8, "band_gap_eV": 3.01, "gap_is_direct": false, "least_direct_gap_eV": 3.28, "density_g_per_cm3": 4.68, "volume_Å3_per_atom": 16.99, "magnetic_order": "none", "formation_energy_with_spin_orbit_eV_per_atom": -1.697, "band_gap_with_spin_orbit_eV": 3.0, "least_direct_gap_with_spin_orbit_eV": 3.28, "dimensions_of_bonding": 3, "is_polar": false, "nearest_neighbours_Å": {"As–O": 1.62, "Nb–O": 1.96, "Tl–O": 3.18}, "neighbours": {"Tl": "12 O (6 at 3.18 and 6 at 3.24 Å)", "Nb": "6 O at 1.96 Å [NbO₆ octahedron]", "As": "4 O (1 at 1.62 and 3 at 1.70 Å) [AsO₄ tetrahedron, angles 105 to 113°]", "O1": "1 As at 1.62 Å and 3 Tl at 3.18 Å", "O2": "1 As at 1.70 Å, 1 Nb at 1.96 Å (As–O–Nb 167°) and 1 Tl at 3.24 Å"}, "shortest_distances_of_other_pairs_Å": {"Tl–Nb": 3.99}, "lowest_mixture_of_other_formulas": [{"formula": "NbO(AsO4)", "space_group": "P4/n", "share_of_atoms": 0.583, "formation_energy_eV_per_atom": -2.112, "structure_is_from": "OQMD"}, {"formula": "TlAsO3", "space_group": "R-3", "share_of_atoms": 0.417, "formation_energy_eV_per_atom": -1.251, "structure_is_by_analogy": true}], "energy_above_that_mixture_meV_per_atom": 38}, "structure": {"cell": {"a": 5.431, "c": 7.982}, "sites": [["Tl", "1a", 0, 0, 0], ["Nb", "1b", 0, 0, 0.5], ["As", "2d", "1/3", "2/3", 0.2698], ["O", "2d", "1/3", "2/3", 0.0663], ["O", "6i", 0.1675, 0.8325, 0.3547]], "relaxed_in": "r²SCAN", "before_relaxation": {"source": "a calculated one from the Alexandria database", "space_group": "P-3m1", "cell": {"a": 5.518, "c": 8.429}, "sites": [["Tl", "1a", 0, 0, 0], ["Nb", "1b", 0, 0, 0.5], ["As", "2d", "1/3", "2/3", 0.2794], ["O", "2d", "1/3", "2/3", 0.0825], ["O", "6i", 0.1668, 0.8332, 0.3597]]}}, "notes_on_the_results": {"notes": ["DFT reaches this structure both by itself and after a learned potential has taken the relaxation's first steps. No distortion of lower symmetry was looked for, except any that an order of spins or orbitals brings, so the crystal may be unstable against one.", "Through its 12 O, Tl shares faces with 2 Nb, and edges with 6 Tl and 6 As. Through its 6 O, Nb shares faces with 2 Tl, and corners with 6 As. Through its 4 O, As shares edges with 3 Tl, and corners with 3 Nb.", "The formation energy is relative to hcp Tl, bcc Nb, black As (not its usual form) and O₂ molecules.", "No moments survive from a start with parallel spins.", "The band gap is indirect, from L to A. The least direct gap lies at L."]}, "run_times": {"relaxation_and_ground_state": ["The learned potential PET-MAD, first guess at the structure, which DFT may not use (12 atoms): 12 s on 4 vCPUs (Intel Xeon).", "Our DFT code, r²SCAN single point, 3 runs (12 atoms): from 9 s (36 k-points) to 13 s (48 k-points, spin-polarised) on 4 vCPUs (Intel Xeon), summing to 34 s.", "Our DFT code, r²SCAN relaxation, 2 runs (12 atoms): 15 s (36 k-points, 7 steps) and 21 s (75 k-points, 8 steps) on 4 vCPUs (Intel Xeon).", "Our DFT code, r²SCAN relaxation (12 atoms, 240 k-points, 2 steps): 10 s on 16 vCPUs (Intel Xeon).", "Our DFT code, r²SCAN single point with band energies, 2 runs (12 atoms, 75 k-points): 9 s (bands at 13 k-points) and 17 s (bands at 40 k-points) on 4 vCPUs (Intel Xeon).", "Our DFT code, r²SCAN+SOC single point with band energies (12 atoms, 36 k-points, bands at 9 k-points): 6 s on 16 vCPUs (Intel Xeon).", "Together these used 11 vCPU-minutes."]}}